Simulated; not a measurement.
{"formula": "Zn2ScAsO6", "space_group": "C2/c", "property": "band gap", "method": {"name": "HSE06, without phonons or spin–orbit coupling, but for the values that name the coupling", "program": "dft", "known_error": "In our tests on crystals other than halides to which it gave 4 to 6 eV, HSE06 missed 14 measured band gaps by 0.4 eV on average, nearly always too narrow, and 28 edges of absorption by as much, either way."}, "values": {"band_gap_eV": 4.19, "gap_type": "direct", "valence_top_at": "Γ", "conduction_bottom_at": "Γ", "least_direct_gap_eV": 4.19, "band_gap_with_spin_orbit_eV": 4.19}, "structure": {"cell": {"a": 9.405, "b": 8.926, "c": 5.298, "beta": 97.2}, "sites": [["Zn", "8f", 0.1794, 0.0943, 0.295], ["Sc", "4e", 0, 0.4072, 0.25], ["As", "4e", 0, 0.7702, 0.25], ["O", "8f", 0.1019, 0.2495, 0.0615], ["O", "8f", 0.1092, 0.3991, 0.6298], ["O", "8f", 0.1235, 0.0995, 0.6406]], "relaxed_in": "r²SCAN", "starting_structure": "a calculated one from the Alexandria database"}, "ground_state": {"method": "r²SCAN", "program": "dft", "energy_above_hull_meV_per_atom": 70, "band_gap_eV": 2.97, "magnetic_order": "none"}, "notes_on_the_results": {"notes": ["Spin–orbit coupling doesn't change the gap in r²SCAN on this structure, and so is taken not to change HSE06's."]}, "run_times": {"this_property": ["HSE06 single point with band energies (20 atoms, 50 k-points, bands at 6 k-points): 26 s on 16 vCPUs (AMD EPYC).", "r²SCAN+SOC single point with band energies (20 atoms, 48 k-points, with a search for the band edges over many further k-points): 16 s on 16 vCPUs (AMD EPYC).", "Together these used 11 vCPU-minutes.", "Of these, the runs added for a study of the band edges with spin–orbit coupling (methods run: r²SCAN+SOC) used 4.3 vCPU-minutes.", "A calculation may also rest on runs that weren't added for it."]}}